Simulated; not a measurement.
{"step": "Si2H6* → 2 SiH3*", "covered_by": "Cl*, 6 in the cell, or 4.8 a nm²", "face": "tetragonal MoSi₂(112)", "about": "Part of a network of reactions for the thermal atomic layer deposition of MoSi2 on itself. The slab was cut from the crystal at rev-vdW-DF2's lattice (a = 3.215, c = 7.867 Å), and is 8.3 Å thick, with its lowest 57% of atoms held and Si outermost. In rev-vdW-DF2 it had the lowest surface energy of 19 endings of 9 low-index faces that aren't polar, each in its smallest cell, at chemical potentials midway between those of the film's equilibria with its two neighbouring solids. In rev-vdW-DF2's tests of this slab with Cl, CO and an adatom, a finer k-mesh than the energies' moved an energy of adsorption by up to 0.02 eV (1.8%), a wider cell (where the site was the same) by 0.03 eV (2.3%), and more held layers by 0.09 eV (7.4%), where the percentages are of those energies' mean size. Its outer atoms shift off their symmetric places, in patterns that lie within 0.02 eV a cell of one another. The film is taken to be this form of the crystal, though it may grow in another, or be amorphous.", "method": "Plane-wave PAW DFT in our DFT code. rev-vdW-DF2 made the structures and vibrations, from starts that learned potentials proposed, and r²SCAN+rVV10, optB88-vdW and RPBE are single points on those structures. optB88-vdW is close kin to rev-vdW-DF2, so their agreement shows little. RPBE has no dispersion, so it binds large fragments too weakly, to the slab and to each other. A star marks what is adsorbed. Energies are electronic, with no zero-point energy unless they say so. PET-MAD ran with D3 dispersion. The slab is Mo24Si60, with its lowest 48 atoms held, in a cell of 1.24 nm² by 25 Å, with a dipole correction. Its k-mesh is 2×2 shifted for structures and 3×3 for energies, which are extrapolated from a Gaussian smearing of 0.2 eV. Each energy had a search for lower electronic states. rev-vdW-DF2's also tested for a magnet, and the other methods have spin only where it found one. In a bond or a structure the slab's atoms are marked (s) and the layer's (l), and z is from the slab's highest atom under the layer alone. Atoms count as bonded within 1.22 times the sum of their covalent radii plus 0.1 Å, and hollows of different stacking aren't told apart. Wavenumbers are with the slab held still, so by the reduced mass the stretch of a bond to one of its atoms is too low, by up to about half where that atom is much the lighter. The layer is held still too, so the stretch of a heavy atom's bond to one of its light atoms can be several times too low. The layer's copies are spectators, and whatever the equation names is added to them. Every structure has that same count, which stay whole on the slab but are arranged anew, and its energy is taken against the layer alone, as its own search arranged it, which needn't be the lowest way. What is added can squeeze the spectators into the rest of a small cell, which can cost more than on a wide face at this coverage. Only a metal atom that is added, bare or in a complex, may bond to spectators, and not if one of its ligands is their like. Any other bond to one counts as another species, and so as another step. Whether such a layer would form, or last at a process's temperature, isn't tested here. Each reactant and product is at its lowest found, in a cell of its own with the whole layer. But Si2H6* was sought by landing the free molecule, so a lower form may lie behind a barrier. A path may pass through such a form, and the values still count from the given one.", "the_layer_alone_in_rev-vdW-DF2": {"copies_by_their_bonds": {"Cl to 1 Si": 6}}, "search": "The learned potential PET-MAD began 18 scans and 40 guesses with the bonds half made, tried tops in 96 further arrangements of the spectators, and refined the lowest. DFT tried 2 of its lowest paths, and a lower one may exist. Moves between sites, of the spectators too, are taken to be faster than the step.", "known_errors": ["Against 15 barriers of small molecules on Ru, Rh, Ir and NiAl, derived from measurements (three are those of functionals that match molecular beams, one of them RPBE), the mean absolute error was 0.41 eV (46% of the mean size) in rev-vdW-DF2, 0.50 (55%) in r²SCAN+rVV10, 0.35 (39%) in optB88-vdW and 0.16 (18%) in RPBE. On average rev-vdW-DF2 put the 7 from the gas 0.56 eV (77%) too low, the 5 splittings on the surface 0.29 eV (31%) too low and the 3 recombinations 0.28 eV (22%) too high. In rev-vdW-DF2, 29 differences between them of over 0.2 eV (0.87 on average) were 58% off, and 86% had the right sign. So rev-vdW-DF2 missed our pass mark (0.2 eV and 25%, with differences under 50% off and 85% right in sign). RPBE met it. Trends between faces are barely tested. No measured case had a halogen, a precursor or a large ligand, or was on Mo or a silicide.", "That check is of clean faces. Among spectators only two values were checked, water's binding among O on Ru and CO's barrier to burning among O on Rh (with 0.44 of a layer, against the measured 0.5), and the mean absolute error was 0.18 eV (20% of the mean size) in rev-vdW-DF2, 0.33 (37%) in r²SCAN+rVV10, 0.18 (21%) in optB88-vdW and 0.27 (30%) in RPBE. These are too few for a pass.", "A lower arrangement may exist. A fragment that is no step's reactant has seldom had such a start.", "Of 161 random states and tops on covered faces, a search twice as long from another seed found one lower by over 0.1 eV for 29 (18%), by 1.12 eV at most, and only a higher one for 25. It found one for 1 of the 2 that had none.", "In 14 random cases with no spin in the narrower cells, VASP's r²SCAN+rVV10 gave the saddles' heights over their two ends within 0.008 eV of this program's on average (1.0% of their mean size), and 0.04 eV at worst."], "outcome": "The top is a saddle that was converged on DFT's forces, with a negative curvature along its mode. DFT relaxations from its two sides gave the structures before and after it. Those could stop at 0.05 eV/Å, so either may be a shelf and no true minimum. It's the highest point of a path of several stages, not all of which DFT followed.", "top_above_the_reactants_eV": {"covered": {"rev-vdW-DF2": 0.88, "r²SCAN+rVV10": 0.82, "optB88-vdW": 1.14, "RPBE": 1.51, "range": "0.69 eV, 63% of their mean size (0.32 eV without RPBE)"}, "clean": {"rev-vdW-DF2": 0.57, "r²SCAN+rVV10": 0.52, "optB88-vdW": 0.67, "RPBE": 0.73}}, "top_above_the_free_molecule_eV": {"covered": {"rev-vdW-DF2": 0.55, "r²SCAN+rVV10": 0.49, "optB88-vdW": 0.69, "RPBE": 2.04, "range": "1.55 eV, 164% of their mean size (0.20 eV without RPBE)", "signs": "agree"}, "clean": {"rev-vdW-DF2": 0.18, "r²SCAN+rVV10": 0.14, "optB88-vdW": 0.2, "RPBE": 0.94}}, "top_above_the_products_eV": {"covered": {"rev-vdW-DF2": 1.24, "r²SCAN+rVV10": 1.32, "optB88-vdW": 1.57, "RPBE": 1.28, "range": "0.33 eV, 24% of their mean size (0.33 eV without RPBE)"}, "clean": {"rev-vdW-DF2": 1.86, "r²SCAN+rVV10": 1.97, "optB88-vdW": 1.94, "RPBE": 2.08}}, "reaction_energy_eV": {"covered": {"rev-vdW-DF2": -0.36, "r²SCAN+rVV10": -0.5, "optB88-vdW": -0.43, "RPBE": 0.23, "range": "0.73 eV, 192% of their mean size (0.14 eV without RPBE)", "signs": "differ, but only by RPBE's"}, "clean": {"rev-vdW-DF2": -1.29, "r²SCAN+rVV10": -1.45, "optB88-vdW": -1.28, "RPBE": -1.35}}, "rise_of_the_top_from_the_clean_face_eV": {"rev-vdW-DF2": 0.38, "r²SCAN+rVV10": 0.34, "optB88-vdW": 0.49, "RPBE": 1.1, "range": "0.76 eV, 132% of their mean size (0.15 eV without RPBE)", "signs": "agree"}, "rates": {"about": "By transition-state theory, at kT/h over the highest in free energy of the top and the two sides, with no tunnelling, diffusion or count of equivalent paths. Where two fragments meet, a constant is per site, and is to be multiplied by both coverages. The adsorbate's atoms vibrate harmonically on a rigid slab, with imaginary modes and those under 50 cm⁻¹ raised to that, which understates the entropy of what is loosely bound. They leave out the layer's own vibrations and the entropy of its arrangements.", "°C": [200, 300, 400], "forward": {"rev-vdW-DF2_zero_point_change_to_the_top_eV": -0.09, "rev-vdW-DF2_prefactor_over_the_top_at_300_°C_per_s": "2.9e+11", "log10_rate_constant_per_s": {"rev-vdW-DF2": [3.0, 4.5, 5.5], "r²SCAN+rVV10": [3.7, 5.0, 6.0], "optB88-vdW": [0.3, 2.2, 3.6], "RPBE": [-3.7, -1.1, 0.8], "range": [7.4, 6.1, 5.2], "range_without_RPBE": [3.4, 2.8, 2.4]}}, "backward": {"rev-vdW-DF2_zero_point_change_to_the_top_eV": -0.06, "rev-vdW-DF2_prefactor_over_the_top_at_300_°C_per_s": "5.1e+10", "log10_rate_constant_per_s": {"rev-vdW-DF2": [-1.9, 0.3, 1.8], "r²SCAN+rVV10": [-2.7, -0.4, 1.3], "optB88-vdW": [-5.3, -2.5, -0.6], "RPBE": [-2.3, 0.0, 1.5], "range": [3.4, 2.8, 2.4], "range_without_RPBE": [3.4, 2.8, 2.4]}}, "from_the_gas": {"about": "Of an ideal gas that is trapped at every collision, and then either leaves or takes this step, on 15 sites a nm². It assumes a free way to where the path begins, which may be a ready hole in the layer, so the real chance may be orders of magnitude lower.", "collisions_per_site_and_s_at_10_Pa": [10000.0, 9300.0, 8600.0], "log10_chance_per_collision_if_the_way_in_is_free": {"rev-vdW-DF2": [-10.3, -9.2, -8.4], "r²SCAN+rVV10": [-9.6, -8.6, -7.9], "optB88-vdW": [-11.8, -10.4, -9.5], "RPBE": [-26.1, -22.3, -19.5], "range": [16.5, 13.7, 11.6], "range_without_RPBE": [2.2, 1.8, 1.6]}}}, "in_rev-vdW-DF2": {"apart": {"Si2H6*": "it lies clear of the slab", "SiH3*": "Si to 1 Si"}, "along_the_path": {"before": {"eV_against_the_top_on_the_structures_mesh": -0.45, "parting_Si1–Si5_Å": 2.37, "bonded": "Si to 1 Mo and 2 Si; H to 1 Si; H to 1 Mo"}, "top": {"eV_against_the_top_on_the_structures_mesh": 0.0, "parting_Si1–Si5_Å": 2.62, "bonded": "Si to 1 Mo and 3 Si; H to 1 Si; H to 1 Mo; Si to 1 Si"}, "after": {"eV_against_the_top_on_the_structures_mesh": -0.61, "parting_Si1–Si5_Å": 3.85, "bonded": "Si to 2 Mo and 3 Si; H to 1 Si; H to 1 Mo; Si to 1 Si"}}, "at_the_top": {"bonds_to_the_slab_Å": {"Si1–Mo(s)": [2.45], "Si1–Si(s)": [2.6, 2.73, 2.81], "H3–Si(s)": [1.8], "H4–Mo(s)": [1.76], "Si5–Si(s)": [2.63]}, "own_bonds_Å": {"Si1–H2": 1.5, "Si1–H3": 1.6, "Si1–H4": 1.86, "Si1–Si5": 2.62, "Si5–H6": 1.48, "Si5–H7": 1.51, "Si5–H8": 1.49}, "bader_charge_e": -0.15, "bader_charges_e": {"Si1": 1.32, "H2": -0.58, "H3": -0.6, "H4": -0.33, "Si5": 1.86, "H6": -0.61, "H7": -0.61, "H8": -0.59}, "work_function_eV": {"the_layer_alone": 5.84, "with_it": 5.43}, "wavenumbers_cm-1": "146i 67 132 195 233 266 307 342 416 507 519 547 629 781 790 869 901 912 1473 1656 2071 2106 2150 2207", "to_the_nearest_spectators_Å": ["H4–Cl(l) 2.74", "H8–Cl(l) 3.03", "Si5–Cl(l) 3.23"], "structure_Å": "Si1 0.00 0.00 0.70; H2 -0.14 1.09 1.71; H3 -1.52 -0.46 0.53; H4 1.84 -0.24 0.57; Si5 0.48 -1.94 2.40; H6 -0.75 -2.44 3.06; H7 0.88 -0.63 3.03; H8 1.70 -2.79 2.53; Si(s) -0.85 0.64 -1.91; Mo(s) 1.57 -0.17 -1.17; Si(s) 0.77 2.24 -0.67; Si(s) 0.46 -2.40 -0.19; Si(s) -2.69 -1.29 -0.56; Cl(l) 3.45 1.35 2.10; Cl(l) 3.53 -5.16 2.12; Cl(l) -0.02 -5.10 2.00"}}, "notes": ["Past the top further bonds part, to give SiH3* + SiH2* + H*, so the path doesn't end at the equation's products.", "In RPBE the reactant lies above the free molecule at this structure, so barriers and rates from that state mean little there."], "notes_on_the_results": {"doubts": ["SiH3*, with the layer, moves an atom of the slab by about 1.36 Å, so it doesn't simply lie on the face as that was cut.", "The top, with the layer, moves an atom of the slab by about 0.8 Å, so it doesn't simply lie on the face as that was cut."]}, "run_times": ["a search for a fragment's layers with the learned potential PET-MAD (102 atoms): 1,778 s on 16 vCPUs (AMD EPYC).", "anneals by molecular dynamics, and relaxations with a learned potential, and not DFT (90 atoms): 94 s on one shared H100.", "relaxations with a learned potential, and not DFT (90 atoms): 1 s on one shared H100.", "rev-vdW-DF2 relaxation of a slab in our DFT code, 5 runs (90 atoms): 42 to 78 s each on 16 vCPUs (AMD EPYC).", "rev-vdW-DF2 single point on a slab in our DFT code, with a search for lower electronic states, 3 runs (90 to 98 atoms): 78 to 377 s each on 16 vCPUs (AMD EPYC, Intel Xeon).", "a search for a fragment's poses with the learned potential PET-MAD (92 atoms): 175 s on 16 vCPUs (AMD EPYC).", "a search for a step's saddles with the learned potential PET-MAD, 2 runs (92 to 98 atoms): 747 to 1,586 s each on 16 vCPUs (AMD EPYC).", "a search for a fragment's poses among spectators with the learned potential PET-MAD (98 atoms): 368 s on 16 vCPUs (Intel Xeon).", "rev-vdW-DF2 search for a saddle and its ends in our DFT code, with the learned potential PET-MAD choosing the steps (98 atoms): 708 s on 16 vCPUs (AMD EPYC).", "r²SCAN+rVV10 single point on a slab in our DFT code, with a search for lower electronic states, 2 runs (90 to 98 atoms): 88 to 106 s each on 16 vCPUs (AMD EPYC).", "optB88-vdW single point on a slab in our DFT code, with a search for lower electronic states, 2 runs (90 to 98 atoms): 33 to 105 s each on 16 vCPUs (AMD EPYC, Intel Xeon).", "RPBE single point on a slab in our DFT code, with a search for lower electronic states, 2 runs (90 to 98 atoms): 20 to 66 s each on 16 vCPUs (AMD EPYC, Intel Xeon).", "rev-vdW-DF2 force constants of an adsorbate by finite differences in our DFT code, 2 runs (98 atoms): 424 to 593 s each on 16 vCPUs (Intel Xeon)."]}